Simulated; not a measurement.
{"formula": "CaGa2O4", "space_group": "Pna2_1", "property": "point defect", "of": {"defect": "Ni on Ga's site", "site": ["Ga", "4a", 0.1517, 0.2399, 0.3458]}, "method": {"name": "HSE06 supercell at one k-point, with the atoms held where r²SCAN left them after a search in PBEsol, and corrected for its size", "program": "VASP 6.6.1, with our DFT code for the band gap and the permittivities, and pydefect 0.10.1 for the correction", "known_error": "Twelve levels of V to Ni in five semiconductors, none an oxide or halide, lay 0.2 eV too near the valence band on average and up to 0.75."}, "notes": ["The remaining notes are on the crystal's structure and ground state.", "The gap in r²SCAN is typically 20 to 30% too narrow, by our tests."], "caution": "Some of these results are doubtful; see the notes after them.", "structure": {"cell": {"a": 10.329, "b": 7.727, "c": 9.133}, "sites": [["Ca", "4a", 0.1144, 0.0027, 0], ["Ca", "4a", 0.1796, 0.4933, 0.0482], ["Ga", "4a", 0.094, 0.6853, 0.6717], ["Ga", "4a", 0.1166, 0.2838, 0.6729], ["Ga", "4a", 0.129, 0.6917, 0.3448], ["Ga", "4a", 0.1517, 0.2399, 0.3458], ["O", "4a", 0.0314, 0.4764, 0.6081], ["O", "4a", 0.0423, 0.2404, 0.8529], ["O", "4a", 0.047, 0.1729, 0.1944], ["O", "4a", 0.0921, 0.1338, 0.5157], ["O", "4a", 0.1798, 0.6578, 0.8443], ["O", "4a", 0.1974, 0.4706, 0.3193], ["O", "4a", 0.2058, 0.7455, 0.5223], ["O", "4a", 0.2037, 0.7946, 0.1789]], "relaxed_in": "r²SCAN", "starting_structure": "a measured one from the Crystallography Open Database"}, "values": {"stable_charges": null, "transition_levels": null}, "ground_state": {"method": "r²SCAN", "program": "our DFT code", "energy_above_hull_meV_per_atom": 0, "magnetic_order": "none"}, "notes_on_the_results": {"notes": ["Charges from +3 to −3 were calculated, in a supercell of 112 atoms whose images lie 12.0 Å apart. There, at one mean-value k-point, away from Γ, VASP relaxed 39 defect structures with PBEsol, and then, with r²SCAN, the best at each charge that the defect held. A relaxation stops, often at its first step in the second functional, once it is predicted to gain under 4 meV more in the first or 8 meV in the second, and that gain is counted. One that runs out of steps may have up to 50 meV left. The size correction (after Kumagai and Oba) uses a static permittivity of 10.7 to 12.6 by axis. Of three sites it is on the one that is lowest at a charge of −1, by 0.17 and 0.73 eV in PBEsol. Its other charges were started only there, and on another site its levels may differ. Of the four sites that Ga has, only three were calculated.", "VASP then ran HSE06 on eight of the defect's structures and on the perfect cell, with the atoms held. Those are the states that were stable in r²SCAN or might become so, with any other spin that lay lowest in PBEsol but that neither of the two could hold, and the hybrid hasn't tested any other charge. The valence-band top is the perfect cell's highest level, moved by r²SCAN's step from its k-point to the true top, and the gap of 4.9 eV is HSE06's by our DFT code.", "Its levels in HSE06 aren't settled, since not every run finished soundly.", "Counting from the valence-band top, the study from r²SCAN's energies, in the same gap, has (+2/+1) at 0.25 eV; (+1/0) at 1.19 eV; (0/−1) at 2.91 eV. Not all of that study's levels are settled.", "These further numbers aren't settled. By HSE06's own states, at +2, +1, 0, −1, −2 and −3, (+1/0) lies 0.53 eV above the valence-band top, and (0/−1) lies 2.34 eV below the conduction-band bottom."]}, "run_times": {"this_property": ["Our DFT code, r²SCAN single point (56 atoms, 3×3×3 k-mesh): 32 s on 4 vCPUs (AMD EPYC 9R05).", "Our DFT code, HSE06 single point (56 atoms, 8 k-points): 94 s on 32 vCPUs (AMD EPYC).", "Our DFT code, r²SCAN single point with band energies (56 atoms, 36 k-points, bands at 4 k-points): 30 s on 16 vCPUs (Intel Xeon).", "Our DFT code, r²SCAN DFPT Γ-point phonons, permittivity and Born charges with their ground state (56 atoms, 3×3×3 k-mesh, further k-points of its own for the field's response): 15 min on 16 vCPUs (Intel Xeon).", "pydefect, finite-size charge corrections, 48 runs: 2 to 4 s each on 4 vCPUs, summing to 2.4 min.", "Its runs, timed or not, include those on the perfect crystal, and the semilocal search for the defect's structures."]}}